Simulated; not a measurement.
{"formula": "Cs2MnO4", "space_group": "Cc", "property": "band gap", "method": {"name": "HSE06, without phonons or spin–orbit coupling", "program": "dft", "known_error": "In our tests on 44 magnetic insulators of 3d metals, HSE06 missed the measured gap, mostly an edge of absorption, by 0.7 eV on average, and was usually too wide."}, "notes": ["The least direct gap is taken within one spin.", "HSE06's band edges were sought on its k-mesh, at points where the ground state's bands lie at or near their edges, and where its own levels pointed to a narrower gap. So a place that symmetry doesn't fix is usually taken from those bands, and is only rough.", "HSE06 can hold up moments and open a false gap in a compound that is really a metal, as many with one d electron or a mixed valence are.", "Coordinates of k are in the reciprocal axes of the conventional cell.", "The remaining notes are on the crystal's structure and ground state.", "r²SCAN+U can choose the wrong magnetic order, or give one to a crystal that really has none.", "With a U, an order of the d orbitals can distort a crystal far more than it really does."], "caution": "The crystal's structure or ground state is in some doubt; see the notes after the results.", "values": {"band_gap_eV": 2.06, "gap_type": "indirect", "valence_top_at": "near k = (0.07, 1, 0.2)", "conduction_bottom_at": "zone-boundary point k = (0.5, 0.5, 0)", "least_direct_gap_eV": 2.11, "least_direct_gap_at": "near k = (0.42, 0, 0.37)", "sizes_of_the_largest_moments_within_atomic_spheres_μB": {"Mn": 0.82}}, "structure": {"cell": {"a": 6.215, "b": 11.536, "c": 8.376, "beta": 90.17}, "sites": [["Cs", "4a", 0, 0.03, 0], ["Cs", "4a", 0.0024, 0.3465, 0.8154], ["Mn", "4a", 0.0015, 0.3317, 0.2929], ["O", "4a", 0.0005, 0.3928, 0.4696], ["O", "4a", 0.0006, 0.1892, 0.3053], ["O", "4a", 0.2208, 0.375, 0.2023], ["O", "4a", 0.2841, 0.1284, 0.6963]], "relaxed_in": "r²SCAN+U (U = 1.7 eV on Mn)", "starting_structure": "a calculated one from the Materials Project"}, "ground_state": {"method": "r²SCAN+U", "program": "dft", "energy_above_hull_meV_per_atom": 33, "band_gap_eV": 0.53, "magnetic_order": "ferromagnetic", "kind_of_order_is_decided_in_this_method": false}, "notes_on_the_results": {"notes": ["Both edges belong to the majority spin.", "The remaining notes are on the crystal's structure and ground state.", "The crystal's structure is within 0.1 Å of space group Cmc2_1.", "The crystal's relaxation began in space group Cmc2_1 with 14 atoms in the primitive cell, and didn't keep that symmetry.", "The crystal lies 33 meV per atom above another structure of this formula, a measured one (COD 1536861) in space group Pnma.", "The magnetic order is undecided, since the lowest states are too close to rank with confidence.", "The gap depends on the order: in r²SCAN+U and on the same k-points, another state, with opposed spins and no net moment, has a gap that is 0.05 eV wider."]}, "run_times": {"this_property": ["HSE06 single point with band energies (14 atoms, 24 k-points, bands at 4 k-points, spin-polarised): 90 s on 16 vCPUs (Intel Xeon)."]}}